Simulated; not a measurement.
{"formula": "(SCl3)(AsF6)", "space_group": "P2_12_12_1", "property": "band gap", "method": {"name": "HSE06, without phonons or spin–orbit coupling, but for the values that name the coupling", "program": "dft", "known_error": "In our tests on crystals of molecules or rare-gas atoms, HSE06's gap was 2 to 4.6 eV narrower than our G₀W₀'s and 3.8 narrower than one measured band gap, though 0.3 above one edge of absorption."}, "notes": ["HSE06's band edges were sought on its k-mesh, at points where the ground state's bands lie at or near their edges, and where its own levels pointed to a narrower gap. So a place that symmetry doesn't fix is usually taken from those bands, and is only rough.", "Coordinates of k are in the reciprocal axes of the conventional cell."], "values": {"band_gap_eV": 5.21, "gap_type": "indirect, but nearly direct", "valence_top_at": "near k = (0.27, 0, 0)", "conduction_bottom_at": "Γ", "least_direct_gap_eV": 5.23, "least_direct_gap_at": "near k = (0.23, 0, 0)", "band_gap_with_spin_orbit_eV": 5.21}, "structure": {"cell": {"a": 7.625, "b": 8.461, "c": 11.954}, "sites": [["As", "4a", 0.2013, 0.0326, 0.3152], ["S", "4a", 0.1535, 0.477, 0.4758], ["Cl", "4a", 0.1332, 0.5077, 0.8798], ["Cl", "4a", 0.1576, 0.6818, 0.5567], ["Cl", "4a", 0.2164, 0.3242, 0.5942], ["F", "4a", 0.0239, 0.9345, 0.3723], ["F", "4a", 0.0989, 0.0396, 0.1856], ["F", "4a", 0.107, 0.2141, 0.3501], ["F", "4a", 0.1188, 0.8686, 0.758], ["F", "4a", 0.1919, 0.9707, 0.9445], ["F", "4a", 0.2011, 0.147, 0.781]], "relaxed_in": "r²SCAN+rVV10", "starting_structure": "a calculated one from the Materials Project"}, "ground_state": {"method": "r²SCAN+rVV10", "program": "dft", "energy_above_hull_meV_per_atom": 0, "band_gap_eV": 4.13, "magnetic_order": "none"}, "notes_on_the_results": {"notes": ["At their nearest, the two edges' k-points lie 0.22 Å⁻¹ apart.", "Spin–orbit coupling doesn't change the gap in r²SCAN on this structure, and so is taken not to change HSE06's."]}, "run_times": {"this_property": ["HSE06 single point with band energies (44 atoms, 8 k-points, bands at 6 k-points): 71 s on 32 vCPUs (Intel Xeon).", "r²SCAN single point (44 atoms, 18 k-points): 60 s on 4 vCPUs (Intel Xeon).", "r²SCAN single point (44 atoms, 72 k-points): 15 s on 16 vCPUs (AMD EPYC).", "r²SCAN single point with band energies, 3 runs (44 atoms, 18 k-points): from 16 s (bands at 17 k-points) to 77 s (bands at 45 k-points) on 16 vCPUs, summing to 2.6 min.", "r²SCAN+SOC single point with band energies (44 atoms, 18 k-points, with a search for the band edges over many further k-points): 11 min on 16 vCPUs (Intel Xeon).", "Together these used 4.4 vCPU-hours.", "Of these, the runs added for a study of the band edges with spin–orbit coupling (methods run: r²SCAN, r²SCAN+SOC) used 3.7 vCPU-hours.", "A calculation may also rest on runs that weren't added for it."]}}